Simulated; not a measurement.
{"formula": "CuAlBr4", "space_group": "P-42c", "property": "band gap under pressure", "method": {"name": "r²SCAN+rVV10, from cells of slightly less and more volume with the shape and atoms relaxed, at 0 K", "program": "dft", "known_error": "In our tests of r²SCAN on nine mostly stiff crystals without moments, the gap's dE/d ln V was on average 1.0 eV from the measured one and its dE/dP 7 meV per GPa, though a soft crystal's error per GPa can be many times that."}, "notes": ["The remaining notes are on the crystal's structure and ground state.", "r²SCAN+rVV10 puts Cu's and Ag's filled d levels too high, so such a compound's gap is typically 1 to 2 eV too narrow, and can close."], "values": {"gap_slope_with_pressure_meV_per_GPa": 98.6, "gap_slope_with_log_volume_eV": -1.72, "least_direct_gap_slope_with_log_volume_eV": -1.85, "hydrostatic_bulk_modulus_GPa": 17.4}, "structure": {"cell": {"a": 5.62, "c": 10.561}, "sites": [["Cu", "2e", 0, 0, 0], ["Al", "2b", 0.5, 0, 0.25], ["Br", "8n", 0.2478, 0.265, 0.6267]], "relaxed_in": "r²SCAN+rVV10", "starting_structure": "a measured one from the Crystallography Open Database"}, "ground_state": {"method": "r²SCAN+rVV10", "program": "dft", "energy_above_hull_meV_per_atom": 0, "band_gap_eV": 2.71, "magnetic_order": "none"}, "notes_on_the_results": {"notes": ["With 2% less and more volume (steps of 0.02 in ln V), and the shape and atoms relaxed, the pressure changes by +0.37 and −0.32 GPa, which is a bulk modulus of 17.4 GPa. Each 1% of volume changes a by 0.50% and c by 0.00%.", "The r²SCAN+rVV10 gap changes by +35 meV when squeezed and by −33 meV when stretched, so dE/d ln V is −1.72 eV and dE/dP is 98.6 meV per GPa.", "The least direct gap changes by +38 meV when squeezed and by −36 meV when stretched, so its dE/d ln V is −1.85 eV and its dE/dP is 106.0 meV per GPa.", "The remaining notes are on the crystal's structure and ground state.", "An estimate puts this formula's other structure higher. It rests on a stored DFT result in the DFT code's r²SCAN, shifted by a fit to the scale of the DFT code's r²SCAN+rVV10. Only the shift depends on a structure that a learned potential relaxed."]}, "run_times": {"this_property": ["r²SCAN+rVV10 relaxation in a fixed cell, 5 runs (12 atoms, 128 k-points): from 23 s (2 steps) to 36 s (3 steps) on 16 vCPUs, summing to 2.4 min.", "r²SCAN+rVV10 single point with band energies (12 atoms, 36 k-points, bands at 15 k-points): 13 s on 4 vCPUs (AMD EPYC).", "r²SCAN+rVV10 single point with band energies, 2 runs (12 atoms, 36 k-points, bands at 46 k-points): 6 to 15 s each on 16 vCPUs.", "Together these used 45 vCPU-minutes."]}}